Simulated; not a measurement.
{"material": "P6₃/mmc Co(0001) on Fm-3m VN(100)", "family": "joints between two conductors", "design": {"substrate": "VN", "film": "Co", "fit": 1}, "method": "One abrupt interface between two stoichiometric slabs in vacuum, at 0 K, with the film strained to the substrate. Indices are on the axes of each space group's standard setting. Each crystal was relaxed beforehand in r²SCAN+rVV10 in VASP. The learned potential PET-MAD ranked its faces and endings, and with D3 chose the arrangement, and but for magnetic metals and some other magnets set the film's thinning and inner displacements and each slab's far face, which DFT holds as they are. r²SCAN+rVV10 in our DFT code (PAW, 480 eV, dipole correction) relaxed up to 6 Å on each side of the interface, and the same atoms of each slab alone, for up to three pairs of endings. The values are those of the pair with the highest work of separation less the cost of its two cuts, which is the potential's less what the bare slabs gain in DFT. VN, which isn't taken to be a magnet, has no spin as a bare slab in those relaxations. Where that lowers it, the joined cell is also started from the lowest slab's spins, in both directions. Each cell's lowest state counts, and those single points give the energies and the levels.", "check_against_measurements": {"summary": "The works were compared with published values for 30 pairs. The 6 pairs of solid elements, whose values rest on estimated surface energies, were 0.27 J/m² off (root mean square), but the 24 of a metal on a carbide, nitride or boride, mostly measured as liquid drops and then raised by 28% (the median by which the solid metals' calculated surface energies exceed their liquids' measured surface tensions), were 1.3 J/m² too high on average, and their differences hardly beat predicting none (1.15 against 1.26 J/m²). The work functions of 41 faces, nearly all of elements, were 0.31 eV off, and 0.11 eV too low on average. Works between other compounds, and the distance, are unchecked. About a fifth of the library was added after this comparison: most of its magnets, ordered alloys and semimetals, every crystal of over 24 atoms, and those with Pr, Nd or a noble gas.", "properties": {"work of separation": {"bar": "missed, with an error in a change of 1.18 J/m², against a bar of 0.45 and 1.44 for predicting no change", "least_change_taken_as_resolved": "1.45 J/m²"}, "contact potential": {"bar": "missed, with an error in a change of 0.41 eV, against a bar of 0.30 and 0.82 for predicting no change", "least_change_taken_as_resolved": "0.45 eV"}}}, "warnings": ["Nothing tests how far the two crystals would react in time, or whether this interface could be grown. Other faces, endings or oxygen contents can give very different values."], "caution": "Some of these results are doubtful; see the notes after them.", "substrate": {"formula": "VN", "space_group": "Fm-3m", "lattice_lengths_A": [4.099, 4.099, 4.099], "face": "(100)", "cells_in_the_ending": 1, "outer_planes_before_relaxing": "VN, VN at 2.0 Å", "on_the_relaxed_bare_face": "each element's outermost atom lies at a depth of 0.0 Å for N and 0.3 Å for V", "bare_work_function_eV": null}, "film": {"formula": "Co", "space_group": "P6_3/mmc", "lattice_lengths_A": [2.466, 2.466, 4.003], "face": "(0001)", "cells_in_the_ending": 1, "outer_planes_before_relaxing": "Co, Co at 2.0 Å", "note": "The lattice lengths are the unstrained crystal's, and the bare levels the strained film's.", "bare_work_function_eV": 5.19}, "fit": "5 cells of Co(0001) on 3 of VN(100), with [1-100] along [001], in 25.2 Å² and 66 atoms; the film is strained by −0.3% and −4.0% in the plane and +2.4% along its normal", "values": {"work_of_separation_J_per_m2": 2.79, "shortest_distance_across_A": 1.92, "contact_potential_eV": null}, "standard_errors": {}, "definitions": {"work_of_separation_J_per_m2": "The energy to part the interface into two relaxed slabs, with the film still strained.", "shortest_distance_across_A": "The shortest distance between an atom of the substrate and one of the film.", "contact_potential_eV": "The film's work function less the substrate's, on the bare faces that join."}, "search": ["the learned potential PET-MAD, with D3's dispersion, relaxed 32 placings, and has a work of separation of 2.88 J/m² for this one", "VN ends, before relaxing and in one cell of its face, in VN, VN at 2.0 Å", "Co ends, before relaxing and in one cell of its face, in Co, Co at 2.0 Å", "the potential has no spin, and was given Ni in place of Co", "in the search, ferromagnetic Co kept its bulk's structure throughout"], "other_endings": [], "bonding": "shortest distance across 1.92 Å (Co–N, the film's atom first); contacts within 1.17 times their covalent radii and 0.7 Å of both atoms' shortest: Co–N 7.9 per nm² at 1.92–1.97 Å, Co–V 19.8 per nm² at 2.41–2.99 Å", "structure": {"cell_A": [[2.899, 2.899, 0.0], [-5.797, 2.899, 0.0], [0.0, 0.0, 35.84]], "symbols": "V N V N V N V N V N V N V N V N V N V N V N V N V N V N V N V N V N V N Co Co Co Co Co Co Co Co Co Co Co Co Co Co Co Co Co Co Co Co Co Co Co Co Co Co Co Co Co Co", "substrate_atoms": 36, "positions_from_the_learned_potential_A": [[-1.45, 4.35, 6.84], [-5.79, 2.9, 6.6], [-2.9, 2.9, 8.65], [-1.45, 4.35, 8.76], [-1.45, 4.35, 10.79], [-2.9, 2.9, 10.79], [-2.96, 2.8, 12.81], [-1.5, 4.26, 12.8], [-1.25, 4.35, 14.79], [-2.83, 2.94, 14.85], [-2.92, 2.77, 16.83], [-1.4, 4.33, 16.82], [1.45, 1.45, 6.84], [0.0, 2.9, 6.6], [-2.9, 5.79, 8.65], [-4.34, 4.35, 8.76], [-4.35, 4.35, 10.79], [0.0, 0.0, 10.79], [-5.57, 2.93, 12.74], [1.51, 1.52, 12.84], [1.52, 1.57, 14.91], [-5.68, 2.91, 14.84], [0.01, 0.04, 16.83], [-4.27, 4.35, 17.01], [-1.45, 1.45, 6.84], [-2.89, 2.9, 6.6], [0.0, 2.9, 8.65], [-1.45, 1.45, 8.76], [-1.45, 1.45, 10.79], [-0.0, 2.9, 10.79], [0.06, 3.06, 12.82], [-1.35, 1.46, 12.82], [-1.46, 1.37, 14.85], [0.01, 2.83, 14.85], [0.14, 2.89, 16.84], [-1.36, 1.46, 17.0], [-2.88, 4.6, 29.24], [1.56, 2.09, 27.2], [-2.88, 4.6, 25.15], [1.56, 2.09, 23.1], [-2.88, 4.6, 21.05], [1.56, 2.09, 19.0], [1.17, 3.44, 29.24], [-0.18, 3.83, 27.2], [1.17, 3.44, 25.15], [-0.18, 3.83, 23.1], [1.17, 3.44, 21.05], [-0.18, 3.83, 19.0], [0.59, 1.12, 29.24], [-0.76, 1.51, 27.2], [0.59, 1.12, 25.15], [-0.76, 1.51, 23.1], [0.59, 1.12, 21.05], [-0.76, 1.51, 19.0], [-3.46, 2.28, 29.24], [-4.82, 2.67, 27.2], [-3.46, 2.28, 25.15], [-4.82, 2.67, 23.1], [-3.46, 2.28, 21.05], [-4.82, 2.67, 19.0], [-1.15, 2.86, 29.24], [-2.5, 3.25, 27.2], [-1.15, 2.86, 25.15], [-2.5, 3.25, 23.1], [-1.15, 2.86, 21.05], [-2.5, 3.25, 19.0]], "relaxed_positions_A": [[-1.45, 4.35, 6.84], [-5.79, 2.9, 6.6], [-2.9, 2.9, 8.65], [-1.45, 4.35, 8.76], [-1.45, 4.35, 10.79], [-2.9, 2.9, 10.79], [-2.9, 2.91, 12.9], [-1.45, 4.35, 12.9], [-1.47, 4.34, 14.99], [-2.91, 2.89, 15.05], [-2.93, 2.78, 17.16], [-1.48, 4.32, 17.12], [1.45, 1.45, 6.84], [0.0, 2.9, 6.6], [-2.9, 5.79, 8.65], [-4.34, 4.35, 8.76], [-4.35, 4.35, 10.79], [0.0, 0.0, 10.79], [-5.79, 2.89, 12.88], [1.45, 1.45, 12.9], [1.47, 1.44, 14.99], [-5.79, 2.9, 15.01], [0.01, -0.02, 17.04], [-4.36, 4.36, 17.11], [-1.45, 1.45, 6.84], [-2.89, 2.9, 6.6], [0.0, 2.9, 8.65], [-1.45, 1.45, 8.76], [-1.45, 1.45, 10.79], [0.0, 2.9, 10.79], [0.0, 2.9, 12.88], [-1.45, 1.45, 12.88], [-1.46, 1.46, 14.96], [0.0, 2.9, 15.0], [-0.02, 2.93, 17.02], [-1.43, 1.45, 17.06], [-3.21, 4.54, 29.5], [1.23, 2.03, 27.45], [-3.21, 4.54, 25.4], [1.24, 2.05, 23.41], [-3.27, 4.54, 21.39], [1.29, 1.95, 19.0], [0.85, 3.38, 29.5], [-0.51, 3.77, 27.45], [0.85, 3.38, 25.4], [-0.46, 3.79, 23.39], [0.88, 3.36, 21.23], [-0.52, 3.77, 19.42], [0.27, 1.06, 29.5], [-1.09, 1.45, 27.45], [0.27, 1.06, 25.4], [-1.06, 1.46, 23.4], [0.24, 1.1, 21.26], [-1.14, 1.49, 18.96], [-3.79, 2.22, 29.5], [-5.14, 2.61, 27.45], [-3.79, 2.22, 25.4], [-5.12, 2.65, 23.39], [-3.82, 2.18, 21.44], [-5.14, 2.6, 19.49], [-1.47, 2.8, 29.5], [-2.82, 3.19, 27.45], [-1.47, 2.8, 25.4], [-2.78, 3.23, 23.42], [-1.47, 2.75, 21.36], [-2.83, 3.2, 19.54]], "largest_force_eV_per_A": 0.072}, "spins_of_the_non_magnet": ["from spins opposed from plane to plane, VN's bare slab keeps up to 1.1 µB on V, by Hirshfeld's partition, and 0.9 µB in all, and lies 0.61 J/m² below its state with no spin", "from that slab's spins, the joined cell gains next to nothing"], "notes_on_the_results": {"warnings": ["VN is taken to have no magnetic order, and its bulk was relaxed with no spin, though r²SCAN may give it a moment.", "The atoms weren't relaxed again with those spins, and only a few collinear starts were tried. r²SCAN often favours magnetism too much, and the real crystal may have none.", "These values can't be compared with those of a calculation that gives VN no spin.", "The comparison with measurements was made on an earlier build than these single points, and wasn't repeated on theirs."], "why_null": "Values of bare_work_function_eV and contact_potential_eV that aren't known to be sound are left out."}, "run_times": ["structure search with the learned potential PET-MAD and D3 (66 atoms): 118 s on 16 vCPUs (AMD EPYC).", "r²SCAN+rVV10 relaxation of a slab in our DFT code, 4 runs (30 to 66 atoms): 63 to 1,711 s each on 16 vCPUs (AMD EPYC, Intel Xeon).", "r²SCAN+rVV10 single point of a slab in our DFT code, 3 runs (30 to 66 atoms): 39 to 485 s each on 16 vCPUs (AMD EPYC, Intel Xeon).", "r²SCAN+rVV10 single point of a slab in our DFT code (36 atoms): 47 s on 8 vCPUs (AMD EPYC).", "r²SCAN+rVV10 single point of a slab, with spin, in our DFT code, 4 runs (30 to 36 atoms): 53 to 180 s each on 8 vCPUs (AMD EPYC).", "r²SCAN+rVV10 single point of a slab, with spin, in our DFT code, 3 runs (66 atoms): 380 to 972 s each on 16 vCPUs (AMD EPYC, Intel Xeon)."]}